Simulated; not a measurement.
{"formula": "Pt2CuGa3", "space_group": "R-3c", "property": "optical response and colour of a metal", "method": {"name": "r²SCAN", "program": "dft", "known_error": "In our tests on 21 metals, its reflectance near 633 nm missed the measured one by 4 percentage points in the median, but by 19 to 28 in copper, TiN and AuAl₂, and in an earlier test by 38 in VN."}, "notes": ["The spectrum is that of independent particles, without local fields or spin–orbit coupling. The free electrons' damping isn't calculated, but taken as 0.1 eV. The transitions between bands are smeared by 0.1 eV, and their lifetimes, which would smooth peaks and dips, are left out.", "A reflectance is a flat surface's at normal incidence, and the colour is that of its mirror reflection in daylight. They and ε are means over polarisations. The film is free-standing and has that mean ε, and the sunlight is AM1.5G. The sphere is far smaller than the wavelength, and a value for a range is a mean over photon energy. The dip is the lowest clear local minimum from 390 to 750 nm, and its place is only rough.", "The lowest plasmon is taken as the first energy at which ε₁ rises through zero with an ε₂ under 2, or under 5 if that zero is sharp. The strongest peak of energy loss can lie far higher. Over 8 eV ε₁ often grazes zero, so the plasmon can be many eV wide, and another zero could have counted. Its energy hasn't been tested against measurement."], "structure": {"cell": {"a": 6.62, "c": 15.686}, "sites": [["Pt", "12c", 0, 0, 0.1611], ["Cu", "6b", 0, 0, 0], ["Ga", "18e", 0.3269, 0, 0.25]], "relaxed_in": "r²SCAN", "starting_structure": "a calculated one from the Alexandria database"}, "values": {"unscreened_plasma_energy_of_free_electrons_eV": 6.12, "least_unscreened_plasma_energy_over_polarisations_eV": 4.5, "polarisation_of_plasmon_and_onset": "across c", "lowest_plasmon_eV": 14.83, "interband_onset_eV": null, "reflectance_percent": {"450 nm": 48, "550 nm": 60, "633 nm": 66, "650 nm": 66}, "permittivity_at_633_nm": {"ε1": -12, "ε2": 14}, "dip_in_reflectance": {"wavelength_nm": 420, "reflectance_percent": 47}, "interband_ε2": {"0.5 eV": 87, "0.75 eV": 33, "1 eV": 21, "1.25 eV": 23, "1.5 eV": 20, "2 eV": 13, "3 eV": 11, "5 eV": 8.1}, "plasmonic_quality_−ε1/ε2_at_633_nm": 0.88, "colour_CIELAB": {"L*": 82, "a*": 0, "b*": 11, "C*": 11}, "sunlight_absorbed_by_an_opaque_piece_percent": 33, "daylight_through_a_10_nm_film_percent": 35, "width_of_hyperbolic_range_eV": 0.0, "absorption_of_a_small_sphere_in_water_um2_per_um3": {"400 to 700 nm": 18, "700 to 1350 nm": 5.1}, "mean_interband_ε2_from_800_to_2500_nm": 31}, "ground_state": {"method": "r²SCAN", "program": "dft", "energy_above_hull_meV_per_atom": 62, "magnetic_order": "none"}, "notes_on_the_results": {"notes": ["The free electrons' plasma energy is 6.12 eV (6.8 across c and 4.5 along c). The plasmon is given for light polarised across c, where the crystal conducts best. With the transitions between bands, the lowest plasmon lies at 14.83 eV, where that polarisation's ε₁ rises through zero and ε₂, with the free electrons' part, is 1.3.", "Up to 8 eV, the mean ε₂ of the transitions between bands has a local peak of 12 at 3.2 eV. For light polarised across c, the ε₂ of the transitions between bands is already over 1 at 0.3 eV, the lowest energy that is looked at, so no onset is given. A clear window, in which it stays under 1 just above the plasmon, is looked for only where the plasmon lies under 5 eV.", "At 633 nm, by axis, ε is −19 + 16i across c and 0.99 + 11i along c. Depending on the polarisation, it reflects 77% across c and 43% along c, a contrast of 34 points.", "The absorption of a small sphere of it in water has no strong, clear peak between 0.5 and 5 eV, but rises to 66 μm² per μm³ by 5 eV. The sphere's plasmon needs ε₁ near −3.5 and a small ε₂.", "From 1.77 eV to 4.71 eV, ε₁ is negative for one polarisation and positive for another. But to count as hyperbolic it has to be larger in size than ε₂ in both, and no such range is 0.05 eV wide. Within that stretch it comes nearest at 2.68 eV, where ε is −5.5 + 8.9i across c and 6.0 + 9.8i along c."]}, "run_times": {"this_property": ["r²SCAN single point with independent-particle optics (12 atoms, 7×7×7 k-mesh, 176 bands, k·p interpolation between the k-points): 2.1 min on 4 vCPUs (Intel Xeon)."]}}